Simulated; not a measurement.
{"formula": "MoZn6", "space_group": "Fm-3m", "property": "surface energy and work function", "of": {"face": "(1 1 0)", "terminations": ["4 Zn, with MoZn2 at 1.35 Å beneath it as cut", "MoZn2, with 4 Zn at 1.35 Å beneath it as cut"]}, "method": {"name": "r²SCAN on a slab", "program": "dft", "known_error": "In our r²SCAN tests, work functions were 0.2 eV too low on average and up to 0.7 (37 faces of 16 crystals), and five elements' mean surface energies within 21% of measurement; compounds' are untested."}, "notes": ["The surface stress is rough: in our test on one face of a metal, it went from 0.8 to 1.9 N/m with the mesh and the thickness.", "The cut breaks 29.2 Zn–Zn (2.69 Å) and 14.6 Mo–Zn (2.69 Å) bonds per nm², for the two new faces together.", "The slab's two sides differ, so its energy and stress are their means, and any pair of numbers is in the order of the terminations.", "The slab is bare and stoichiometric. A learned potential (PET-OMat) chose its cut and starting positions, from which r²SCAN relaxed it, with its middle held. A reconstruction may have been missed, and no other thickness was tried."], "caution": "Some of these results are doubtful; see the notes after them.", "values": {"mean_surface_energy_J_per_m2": 1.58, "work_function_eV": [4.08, 3.36], "mean_tensile_surface_stress_averaged_over_directions_N_per_m": 0.5, "outer_atoms_move_out_from_slab_middle_A": [{"Zn": -0.06}, {"Mo": -0.11, "Zn": -0.22}]}, "structure": {"cell": {"a": 7.62}, "sites": [["Mo", "4a", 0, 0, 0], ["Zn", "24d", 0, 0.25, 0.25]], "relaxed_in": "r²SCAN", "starting_structure": "a calculated one from the Materials Project", "slab": {"atoms": 28, "thickness_A": 10.8, "surface_cell": {"a": 5.39, "b": 7.62, "gamma": 90.0}}}, "ground_state": {"method": "r²SCAN", "program": "dft", "energy_above_hull_meV_per_atom": 4, "magnetic_order": "ferromagnetic"}, "notes_on_the_results": {"notes": ["The slab loses the crystal's weak moments, of up to 0.15 μB, so its energy is counted from the crystal without them. A run can lose moments even where they would lower its energy, so a slab with moments may be lower.", "Another cut of this face gives 1.56 J/m².", "The remaining notes are on the crystal's structure and ground state.", "DFT often gives a metal weak moments that the real one lacks, so this one's may not be real."]}, "run_times": {"this_property": ["The learned potential PET-OMat, first guess at the structure, which DFT may not use (7 atoms): 7 s on 4 vCPUs (Intel Xeon).", "The learned potential PET-OMat, screening and relaxations of candidate slabs, 3 runs (at most 96 atoms): from 45 s (1 face) to 2.3 min (7 faces) on 16 vCPUs (AMD EPYC), summing to 3.9 min.", "r²SCAN relaxation in a fixed cell, 5 runs (spin-polarised, cell with vacuum, 4 steps): from 37 s (21 atoms, 49 k-points) to 92 s (28 atoms, 35 k-points) on 16 vCPUs (AMD EPYC), summing to 4.8 min.", "r²SCAN single point, 5 runs: from 33 s (28 atoms, 88 k-points, cell with vacuum) to 2.5 min (28 atoms, 88 k-points, spin-polarised, cell with vacuum) on 16 vCPUs (AMD EPYC), summing to 5.3 min.", "r²SCAN single point, 3 runs (7 atoms): from 75 s (1,815 k-points, spin-polarised) to 95 s (2,178 k-points, spin-polarised) on 4 vCPUs (AMD EPYC), summing to 4.1 min.", "Together these used 4.0 vCPU-hours.", "These runs were for 4 cuts of its faces together."]}}